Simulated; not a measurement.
{"formula": "TlLa2FeO6", "space_group": "P2_1/c", "property": "magnetic ordering temperature, exchange couplings and magnons", "method": {"name": "r²SCAN linear response, with a classical Monte Carlo", "program": "The DFT code and UppASD 6.0.2", "known_error": "On insulators it came within a fifth of the measured ordering temperature for 10 of 16 in our first test, but within a quarter for only 3 of 11 in a second, where it gave 0.5 to 5 times the measured one."}, "notes": ["The spins are turned slightly, with all the electrons free to relax, and the energy is mapped on E = −Σ J e·e over pairs of unit vectors, so a positive J favours parallel spins.", "The response is on a k-mesh of 36 points, with 412 empty bands and a smearing of 0.05 eV.", "The response leaves out the U with which the crystal was relaxed.", "The Curie–Weiss temperature is much rougher than an ordering temperature, and can have the wrong sign where couplings compete.", "A coupling's neighbours are the number of such pairs that an atom of its first site has, on average.", "With the same couplings, quantum spins S would have mean-field and Curie–Weiss temperatures (S + 1)/S times as large as these classical ones.", "For Cr, Mn, Fe and Ni, r²SCAN's couplings are about 1.1 to 1.7 times too strong (judging by Alaei et al., arXiv:2504.15764). Classical spins order too low, which partly hides that in the temperature.", "An element's sites are numbered as they come in the structure.", "The values leave out spin–orbit coupling.", "The remaining notes are on the crystal's structure and ground state.", "In our tests on oxides, the gap in r²SCAN with a U missed measured ones by 0.5 eV on average, and was about as often too wide as too narrow.", "r²SCAN+U can choose the wrong magnetic order, or give one to a crystal that really has none."], "caution": "Some of these results are doubtful; see the notes after them.", "values": {"neel_temperature_K": 53, "mean_field_temperature_K": 98, "curie_weiss_temperature_K": -195, "model_keeps_the_order": true, "magnon_bandwidth_meV": 17, "fastest_magnon_speed_km_per_s": 11, "mean_spins_with_what_they_induce_μB": {"Fe": 4.91}, "chief_couplings": [{"pair": "Fe–Fe", "distance_Å": 5.68, "neighbours": 2, "spins": "opposed", "J_meV": -4.2}, {"pair": "Fe–Fe", "distance_Å": 5.78, "neighbours": 4, "spins": "half opposed", "J_meV": -4.31}, {"pair": "Fe–Fe", "distance_Å": 5.8, "neighbours": 4, "spins": "half opposed", "J_meV": -4.47}, {"pair": "Fe–Fe", "distance_Å": 5.92, "neighbours": 2, "spins": "opposed", "J_meV": -6.03}, {"pair": "Fe–Fe", "distance_Å": 8.17, "neighbours": 2, "spins": "parallel", "J_meV": 0.71}, {"pair": "Fe–Fe", "distance_Å": 8.2, "neighbours": 4, "spins": "parallel", "J_meV": {"from": 0.75, "to": 1.09}}]}, "structure": {"cell": {"a": 5.682, "b": 5.918, "c": 9.973, "beta": 124.97}, "sites": [["La", "4e", 0.2661, 0.0558, 0.7508], ["Fe", "2a", 0, 0, 0], ["Tl", "2d", 0.5, 0, 0.5], ["O", "4e", 0.1253, 0.0426, 0.2346], ["O", "4e", 0.2442, 0.7127, 0.0616], ["O", "4e", 0.3424, 0.185, 0.0538]], "relaxed_in": "r²SCAN+U (U = 2.5 eV on Fe)", "starting_structure": "a guess, made by putting other elements into a known structure and scaling its cell"}, "ground_state": {"method": "r²SCAN+U", "program": "dft", "energy_above_hull_meV_per_atom": 50, "magnetic_order": "antiferromagnetic"}, "notes_on_the_results": {"notes": ["In this calculation it is an insulator. The moment on O3 (0.10 μB) counts as induced, and not as a spin.", "All of one atom's couplings add up to: Fe +24.1 meV. In such a sum each counts as positive where it favours this order. The model fades them out between 7 and 14 Å, and each sum is of the faded ones, though the chief couplings are given whole. Pairs that the crystal's symmetry relates have different couplings in this order, which no Heisenberg model on a rigid lattice would give. The couplings are therefore averaged, and then add up to: Fe +25.3 meV. In the model, parallel spins lie 38 meV per spin above this order, with the structure held.", "In the model this order is stable against every small turn, so no spiral, canting or other order lies lower. That is for the averaged couplings. With those that were calculated, a small turn lowers this order's energy.", "Couplings that oppose this order cancel 41% of those that favour it. The Monte Carlo's figure is sensitive to errors in that share.", "The magnons are from linear spin-wave theory without anisotropy. The lowest branch's long waves travel at up to 2.9 km/s. Another branch, with little or no gap, reaches 11 km/s, by the same theory in our own scripts. The second is taken as the magnons' speed.", "In our tests this response put near neighbours' couplings up to about 4 meV too far in favour of the order that it started from. With couplings as weak as these, that can decide whether the order is stable, and raise its temperature and its magnons' energies and speeds."]}, "run_times": {"this_property": ["r²SCAN single point (40 atoms, 36 k-points, spin-polarised, light settings): 16 s on 16 vCPUs (Intel Xeon).", "r²SCAN single point with exchange couplings (40 atoms, 36 k-points, spin-polarised): 16 min on 16 vCPUs (Intel Xeon).", "UppASD, classical Heisenberg Monte Carlo temperature scan with the model's ground state and spin waves (4 spins and 160 couplings per cell, supercells of some thousands of spins): 25 s on 16 vCPUs (AMD EPYC).", "Together these used 4.4 vCPU-hours."]}}